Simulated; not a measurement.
{"formula": "Cs2RbMn2Cl7", "space_group": "I4/mmm", "property": "magnetic ground state among collinear orders", "method": {"name": "r²SCAN+U+rVV10 (U = 1.7 eV on Mn)", "program": "dft", "known_error": "On oxides and halides with a U in our tests, it told rightly whether a magnet has a net moment or is an antiferromagnet in 158 of 184, missed measured ordered moments by 0.3 μB on average, and gave an order to 10 of 11 that really have none. Its competing phases and elements may have used any of our builds. Put on one zero, their energies agreed within 0.13 meV per atom in nine of ten, but about one magnetic run in fifty ended in another state."}, "notes": ["The moments are spins alone, and a site's is that within a sphere whose radius is about 0.4 of its atom's shortest bond.", "In our tests on five chlorides and bromides, the gap in r²SCAN with a U was up to 1.5 eV too narrow."], "caution": "Some of these results are doubtful; see the notes after them.", "values": {"magnetic_order": "antiferromagnetic", "kind_of_order_is_decided_in_this_method": true, "net_moment_μB_per_formula_unit": 0.0, "site_moments_μB": {"Mn": [4.45, -4.45]}, "list_of_orders": [{"order": "the ground state's order (spins opposed in all of the Mn–Mn pairs at 5.08 Å, all at 5.09 Å and half at 9.04 Å)", "energy_meV_per_magnetic_atom": -33}, {"order": "spins opposed in all of the Mn–Mn pairs at 5.08 Å, none at 5.09 Å and half at 9.04 Å", "energy_meV_per_magnetic_atom": -29}, {"order": "spins opposed in half of the Mn–Mn pairs at 5.08 Å, all at 5.09 Å and half at 9.04 Å", "energy_meV_per_magnetic_atom": -22}, {"order": "spins opposed in half of the Mn–Mn pairs at 5.08 Å, none at 5.09 Å and half at 9.04 Å", "energy_meV_per_magnetic_atom": -15.7}, {"order": "parallel spins", "energy_meV_per_magnetic_atom": 0}]}, "structure": {"cell": {"a": 5.076, "c": 26.774}, "sites": [["Cs", "4e", 0, 0, 0.182], ["Rb", "2a", 0, 0, 0], ["Mn", "4e", 0, 0, 0.4049], ["Cl", "2b", 0, 0, 0.5], ["Cl", "4e", 0, 0, 0.3113], ["Cl", "8g", 0, 0.5, 0.0912]], "relaxed_in": "r²SCAN+U+rVV10 (U = 1.7 eV on Mn)", "starting_structure": "a calculated one from the Alexandria database"}, "ground_state": {"method": "r²SCAN+U+rVV10", "program": "dft", "energy_above_hull_meV_per_atom": 6}, "notes_on_the_results": {"notes": ["By their coarse meshes of k-points, the list's energies can be several meV off.", "Spins are opposed in all of the Mn–Mn pairs at 5.08 Å and in all at 5.09 Å. The pairs that Cl bridges at over 140° are Mn–Cl–Mn at 5.08 Å (175°) and 5.09 Å (180°), all opposed.", "This is the lowest state found from eight collinear starts. The list's distances and energies, per Mn, are from rougher runs with fewer k-points, on the structure relaxed from parallel spins. With the full k-points, and relaxed only where that promised a gain, this state lies 33 meV per Mn below parallel spins. Relaxing this order promised next to no gain, so its structure is the one to which the parallel start relaxed. The list leaves out further states, from −7.7 up."]}}